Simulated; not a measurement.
{"formula": "TlPaTeO6", "space_group": "P-31c", "property": "relaxed structure and formation energy", "method": {"name": "r²SCAN", "program": "dft", "known_error": "On compounds of Pa to Cm in our tests, with or without rVV10, it missed over 50 measured formation enthalpies by 0.07 to 0.08 eV per atom and 147 volumes by 2.2% on average. Its competing phases and elements may have used any of our builds. Put on one zero, their energies agreed within 0.13 meV per atom in nine of ten, but about one magnetic run in fifty ended in another state."}, "notes": ["A learned potential took the relaxation's first steps, and DFT finished it. No distortion of lower symmetry was looked for, except any that an order of spins or orbitals brings, so the crystal may be unstable against one.", "The values with spin–orbit coupling rest on a further run, with no atom moved. All the others leave it out. With Pa to Cm we haven't tested the coupling's effect on the formation energy against measurement, and it can differ much between functionals and between programs.", "The hull is built from a list of measured and predicted phases of these elements, in the same method. Most of those were relaxed by a learned potential and then loosely by DFT, which in a few left the potential's cell as it was.", "In our tests the cohesive energies of Th to Cm missed by up to 1 eV per atom.", "Without spin–orbit coupling, which lowers free atoms of Tl, Pb, Bi and Po, the cohesive energy is too high.", "Our list of phases has no other structure of this formula, so none was compared.", "Few compounds of Pa have been made, so a missing competing phase is likelier than usual.", "Protactinium has no stable isotope, so this crystal is radioactive.", "Where empty 5f levels set the gap, that in r²SCAN can be far narrower than a hybrid functional's, and we haven't tested it against measurement."], "structure": {"cell": {"a": 5.657, "c": 11.879}, "sites": [["Tl", "2b", 0, 0, 0], ["Pa", "2c", "1/3", "2/3", 0.25], ["Te", "2d", "2/3", "1/3", 0.25], ["O", "12i", 0.0345, 0.4009, 0.6588]], "relaxed_in": "r²SCAN", "before_relaxation": {"source": "a calculated one from the Alexandria database", "space_group": "P-31c", "cell": {"a": 5.701, "c": 12.17}, "sites": [["Tl", "2b", 0, 0, 0], ["Pa", "2c", "1/3", "2/3", 0.25], ["Te", "2d", "2/3", "1/3", 0.25], ["O", "12i", 0.0322, 0.4, 0.6597]]}}, "values": {"formation_energy_eV_per_atom": -2.008, "energy_above_hull_meV_per_atom": 110, "cohesive_energy_eV_per_atom": 5.09, "band_gap_eV": 2.6, "gap_is_direct": false, "least_direct_gap_eV": 2.62, "density_g_per_cm3": 6.65, "volume_Å3_per_atom": 18.29, "magnetic_order": "none", "formation_energy_with_spin_orbit_eV_per_atom": -1.991, "band_gap_with_spin_orbit_eV": 2.56, "least_direct_gap_with_spin_orbit_eV": 2.57, "dimensions_of_bonding": 3, "is_polar": false, "nearest_neighbours_Å": {"Te–O": 1.94, "Pa–O": 2.2, "Tl–O": 2.88}, "neighbours": {"Tl": "6 O at 2.88 Å [TlO₆ octahedron, angles 82 to 98°]", "Pa": "6 O at 2.20 Å", "Te": "6 O at 1.94 Å [TeO₆ octahedron, angles 82 to 95°]", "O": "1 Te at 1.94 Å, 1 Pa at 2.20 Å and 1 Tl at 2.88 Å"}, "lowest_mixture_of_other_formulas": [{"formula": "Pa2TeO8", "space_group": "C2/m", "share_of_atoms": 0.611, "formation_energy_eV_per_atom": -2.825, "structure_is_from": "Alexandria"}, {"formula": "Tl2TeO4", "space_group": "C2/c", "share_of_atoms": 0.389, "formation_energy_eV_per_atom": -1.008, "structure_is_from": "our own calculations"}], "energy_above_that_mixture_meV_per_atom": 110}, "notes_on_the_results": {"notes": ["Through its 6 O, Tl shares corners with 6 Pa and 6 Te. Through its 6 O, Pa shares edges with 3 Te, and corners with 6 Tl. Through its 6 O, Te shares edges with 3 Pa, and corners with 6 Tl.", "The formation energy is relative to hcp Tl, tetragonal Pa, trigonal Te and O₂ molecules.", "No moments survive from a start with parallel spins.", "The band gap is indirect, from Γ to M. The least direct gap lies at Γ."]}, "run_times": {"relaxation_and_ground_state": ["The learned potential PET-MAD, first guess at the structure, which DFT may not use (18 atoms): 12 s on 4 vCPUs (AMD EPYC).", "r²SCAN single point, 2 runs (18 atoms, 32 k-points): 10 s and 27 s (spin-polarised) on 4 vCPUs (Intel Xeon).", "r²SCAN relaxation (18 atoms, 32 k-points, 7 steps): 24 s on 4 vCPUs (Intel Xeon).", "r²SCAN relaxation (18 atoms, 150 k-points, 2 steps): 16 s on 16 vCPUs (Intel Xeon).", "r²SCAN single point with band energies (18 atoms, 32 k-points, bands at 36 k-points): 12 s on 16 vCPUs (Intel Xeon).", "r²SCAN single point with band energies (18 atoms, 32 k-points, bands at 9 k-points): 11 s on 4 vCPUs (Intel Xeon).", "r²SCAN+SOC single point with band energies (18 atoms, 32 k-points, bands at 9 k-points): 12 s on 16 vCPUs (Intel Xeon).", "Together these used 16 vCPU-minutes."]}}